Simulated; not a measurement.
{"material": "A free film of tetragonal (P4₂/nmc) Hf0.5Zr0.5O2 with (101) faces, 10 layers of cations thick, at its crystal's own lattice, bare", "series": ["A free film of tetragonal (P4₂/nmc) Hf0.5Zr0.5O2 with (101) faces, at its crystal's own lattice, bare. What changes is the thickness.", "A free film of a compound in the phase tetragonal (P4₂/nmc) with (101) faces, 10 layers of cations thick, at its crystal's own lattice, bare. What changes is the compound.", "A free film of Hf0.5Zr0.5O2 with faces that come from the fluorite cube's {111}, 10 layers of cations thick, at its crystal's own lattice, bare. What changes is the phase and its face."], "method": "Plane-wave PAW DFT in VASP 6.6.1, with static nuclei and a 600 eV cutoff, on a neutral periodic film of Hf20Zr20O80 with 14 Å of vacuum and a dipole correction. It was cut from the crystal's r²SCAN+rVV10 structure (indexed on a cell of 3.580, 3.580 and 5.181 Å at 90.0°, 90.0° and 90.0°), with a face of 7.159 × 7.243 Å at 60.4°. Hf and Zr fill alternate planes, which cross the film. Energies are on a 1×2 k-mesh that is shifted off Γ. Levels are on a 2×2 one with Γ, which can miss a band's edge, and so are HSE06's energies, as differences from r²SCAN+rVV10's. One-shot HSE06 is HSE06's energy and levels on r²SCAN+rVV10's orbitals, without self-consistency. There is no vibrational energy, substrate or electrode. The learned potential PET-MAD, with an electrostatic term of ours, relaxed 502 arrangements of a face on 1 cut between the layers of cations, with the inside held, and then 18 whole films. It also relaxed 3 starts made from the forms that like films take at another thickness or strain, in a smaller cell or in a like compound, or from its own with Hf and Zr exchanged. With steps from PET-MAD, r²SCAN+rVV10 relaxed 4 structures, and this is the lowest that keeps the phase. The others ended +0.00, +0.00 and +0.00 eV from it. No larger cell was searched, and no other phase unless this film or a like one fell into it. Every atom was free, with no symmetry. The other functionals' values are single points on that structure and on its crystal's. By our own marks, a film keeps its phase if at most a twentieth of its middle layers' bonds break, as few are new, and as vectors they lie within 0.3 Å of the crystal's on average, and keep 40% of the differences between their lengths. A bond that moves by over 1.2 Å counts as broken.", "known_errors": ["r²SCAN+rVV10's bare surface energies, as means over Wulff shapes, against 17 measured on oxides, nearly all by calorimetry on powders: 28% off on average (our mark is 25%), and 7 are too large in size; the changes between them are 79% off (mark 50%), and 37 of 49 go the right way. This missed our marks. The measurements disagree too: monoclinic ZrO2 has 3.45 J/m² by its heat of solution (Radha et al., 2009), and 1.93 by that of adsorbing water (Drazin and Castro, 2015).", "r²SCAN+rVV10's shifts of the outer atoms, against 18 from diffraction on TiO2, Al2O3, MgO and ZnO: 64% off on average (our mark is 40%), and 12 are too large in size; 16 of 18 have the right sign. This missed our marks.", "The crystals' ionisation energies in HSE06, one-shot or self-consistent, against 9 from photoemission on oxides and GaN: 7% off on average (our mark is 10%), and 3 are too large in size; the changes between them are 71% off (mark 50%), and 24 of 27 go the right way. This missed our marks.", "A search with twice the effort, from another seed, found a lower form, by over 0.02 J/m², in 0 of 40 bare films that keep their phase. The largest gain was 0.00 J/m², or 0% of their mean surface energy.", "The records give the forms so found, but a film with no such start may have missed as much.", "In PBEsol, Quantum ESPRESSO's energies for each area differ from VASP's by 1.1% on average, in 82 of our bare films.", "On average over the 306 of our bare Hf0.5Zr0.5O2 films that had both, one-shot HSE06 differs from self-consistent HSE06 by 0.2% in the energy for each area, +0.05 eV (+0.6%) in the ionisation energy and +0.13 eV (+2.4%) in the gap."], "thickness_at_the_crystal's_density_nm": 2.95, "r²SCAN+rVV10_phase": "Of the 160 bonds that its middle has as cut, it has broken 0, and it has made 0 new. As vectors they lie 0.01 Å from the crystal's, and have 99% of the differences between their lengths. The coordination there is 6.7. So it keeps its phase.", "energies": {"about": "The film's energy over that of its crystal, for the area of its two faces, so it's their mean.", "surface_energy_J_per_m2": {"r²SCAN+rVV10": 1.508, "r²SCAN": 1.275, "PBEsol": 1.216, "LDA": 1.443, "one-shot HSE06": 1.173, "spread_as_percent_of_the_main_value": 22}, "the_compound's_usual_phase": "monoclinic (P2₁/c)", "the_film's_energy_over_that_phase's_crystal_meV_per_cation": {"r²SCAN+rVV10": 307.1, "r²SCAN": 293.6, "PBEsol": 277.8, "LDA": 287.6, "one-shot HSE06": 291.0}, "its_own_crystal's_part_of_that_meV_per_cation": {"r²SCAN+rVV10": 94.9, "r²SCAN": 114.1, "PBEsol": 106.6, "LDA": 84.7, "one-shot HSE06": 125.9}}, "r²SCAN+rVV10_stress": {"about": "The film's stress beyond its crystal's, as the mean of its two faces. It's positive where a face would shrink, and x is along the cell's first axis.", "surface_stress_N_per_m": {"xx": 5.76, "yy": 4.93, "xy": -0.01}}, "levels_eV": {"the_top's_vacuum_over_the_bottom's": {"r²SCAN+rVV10": -0.02, "r²SCAN": -0.02, "PBEsol": -0.02, "LDA": 0.0}, "about_the_edges": "Against the vacuum beside each face. The film's own edges are its last filled and first empty levels, wherever in the film they lie. The crystal's edges are those of the bulk, placed by the mean potential at the middle layers' cations, so they leave out surface states and confinement.", "the_film's_own_edges": {"r²SCAN+rVV10": {"top": {"ionisation_energy": 7.12, "electron_affinity": 2.76}, "bottom": {"ionisation_energy": 7.14, "electron_affinity": 2.78}, "gap": 4.36}, "one-shot HSE06": {"top": {"ionisation_energy": 7.87, "electron_affinity": 2.25}, "bottom": {"ionisation_energy": 7.89, "electron_affinity": 2.27}, "gap": 5.62}}, "the_crystal's_edges": {"r²SCAN+rVV10": {"top": {"ionisation_energy": 7.59, "electron_affinity": 2.77}, "bottom": {"ionisation_energy": 7.61, "electron_affinity": 2.78}, "gap": 4.82}, "one-shot HSE06": {"top": {"ionisation_energy": 8.29, "electron_affinity": 2.26}, "bottom": {"ionisation_energy": 8.31, "electron_affinity": 2.28}, "gap": 6.03}}}, "r²SCAN+rVV10_structure": {"about": "Coordinations are Hoppe's effective ones, with their weighted bond lengths. An anion's charge is Bader's, with its hydrogens'. A face's anions are those down to 1.2 Å under its outer layer of cations.", "space_group_within_0.05_A": "Pm", "its_cut_leaves_two_like_faces": true, "the_crystal": {"coordination": 6.7, "bond_A": 2.15, "bader_charge_e": 2.68, "anions": ["8 O on 4 cations at 2.22 Å, -1.34 e"]}, "layers_of_cations_from_the_top": {"coordination": [6.1, 7.0, 6.8, 6.8, 6.7, 6.7, 6.8, 6.8, 7.0, 6.1], "bond_A": [2.158, 2.156, 2.154, 2.151, 2.15, 2.15, 2.151, 2.153, 2.155, 2.159], "bader_charge_e": [2.67, 2.69, 2.68, 2.68, 2.68, 2.68, 2.68, 2.68, 2.69, 2.67]}, "spacings_between_them_A": [2.887, 2.938, 2.941, 2.946, 2.948, 2.946, 2.943, 2.939, 2.893], "their_changes_from_the_crystal's_percent": [-2.0, -0.2, -0.1, 0.0, 0.1, 0.0, -0.1, -0.2, -1.8], "each_face's_anions_and_any_foreign_ones_inside": {"top": ["4 O on 3 cations at 2.23 Å, -1.34 e", "4 O on 4 cations at 2.20 Å, -1.33 e"], "bottom": ["4 O on 3 cations at 2.23 Å, -1.34 e", "4 O on 4 cations at 2.20 Å, -1.34 e"]}, "cell_A": [[7.159, 0.0, 0.0], [3.58, 6.297, 0.0], [0.0, 0.0, 42.1]], "fractional_positions": {"O": "0.2517 0.9938 0.8340; 0.7519 0.9937 0.8340; 0.2733 0.4498 0.8294; 0.7731 0.4499 0.8294; 0.9131 0.6696 0.7983; 0.4130 0.6698 0.7983; 0.4443 0.1081 0.7927; 0.9444 0.1082 0.7927; 0.5843 0.3277 0.7652; 0.0844 0.3277 0.7652; 0.1115 0.7726 0.7595; 0.6117 0.7726 0.7595; 0.2500 0.9961 0.7304; 0.7499 0.9963 0.7304; 0.7812 0.4337 0.7239; 0.2814 0.4337 0.7239; 0.9189 0.6581 0.6956; 0.4189 0.6582 0.6956; 0.4495 0.0969 0.6890; 0.9496 0.0969 0.6890; 0.5859 0.3241 0.6608; 0.0859 0.3242 0.6608; 0.1198 0.7560 0.6538; 0.6200 0.7561 0.6538; 0.2560 0.9836 0.6258; 0.7560 0.9837 0.6258; 0.7881 0.4197 0.6192; 0.2881 0.4197 0.6192; 0.9239 0.6482 0.5911; 0.4239 0.6482 0.5910; 0.4583 0.0792 0.5839; 0.9584 0.0792 0.5839; 0.5940 0.3077 0.5559; 0.0940 0.3077 0.5559; 0.1265 0.7428 0.5492; 0.6265 0.7429 0.5492; 0.2620 0.9717 0.5211; 0.7620 0.9717 0.5211; 0.7967 0.4022 0.5139; 0.2968 0.4022 0.5139; 0.9323 0.6309 0.4859; 0.4323 0.6309 0.4859; 0.4647 0.0659 0.4792; 0.9647 0.0659 0.4792; 0.6003 0.2948 0.4511; 0.1004 0.2948 0.4511; 0.1352 0.7253 0.4439; 0.6352 0.7253 0.4439; 0.2709 0.9539 0.4159; 0.7709 0.9539 0.4159; 0.8032 0.3891 0.4092; 0.3032 0.3891 0.4092; 0.4389 0.6176 0.3811; 0.9389 0.6176 0.3811; 0.4731 0.0492 0.3739; 0.9732 0.0492 0.3739; 0.6092 0.2770 0.3459; 0.1092 0.2769 0.3459; 0.6413 0.7127 0.3394; 0.1413 0.7127 0.3394; 0.7775 0.9405 0.3113; 0.2775 0.9405 0.3113; 0.8104 0.3746 0.3041; 0.3104 0.3746 0.3041; 0.4484 0.5989 0.2758; 0.9484 0.5990 0.2758; 0.9772 0.0410 0.2699; 0.4772 0.0411 0.2699; 0.6148 0.2651 0.2406; 0.1148 0.2651 0.2406; 0.1457 0.7047 0.2347; 0.6456 0.7047 0.2347; 0.7854 0.9254 0.2072; 0.2854 0.9254 0.2072; 0.3131 0.3681 0.2014; 0.8131 0.3681 0.2014; 0.9517 0.5918 0.1705; 0.4516 0.5918 0.1705; 0.9801 0.0371 0.1660; 0.4802 0.0371 0.1660", "Zr": "0.6007 0.2950 0.8148; 0.1008 0.2949 0.8148; 0.9339 0.6281 0.7453; 0.4339 0.6281 0.7453; 0.2696 0.9567 0.6751; 0.7696 0.9567 0.6751; 0.1070 0.2821 0.6051; 0.6070 0.2821 0.6051; 0.4450 0.6059 0.5350; 0.9450 0.6059 0.5350; 0.2830 0.9291 0.4650; 0.7830 0.9291 0.4650; 0.1217 0.2523 0.3951; 0.6217 0.2523 0.3951; 0.9599 0.5756 0.3253; 0.4599 0.5757 0.3253; 0.7977 0.9005 0.2560; 0.2977 0.9005 0.2560; 0.1343 0.2238 0.1876; 0.6344 0.2237 0.1876", "Hf": "0.0927 0.8097 0.8117; 0.5929 0.8095 0.8117; 0.4307 0.1347 0.7440; 0.9307 0.1346 0.7440; 0.7681 0.4596 0.6746; 0.2682 0.4595 0.6746; 0.1065 0.7830 0.6049; 0.6065 0.7830 0.6049; 0.9447 0.1063 0.5350; 0.4447 0.1063 0.5350; 0.7830 0.4295 0.4650; 0.2830 0.4295 0.4650; 0.1212 0.7531 0.3949; 0.6212 0.7531 0.3949; 0.4585 0.0784 0.3250; 0.9585 0.0784 0.3250; 0.7946 0.4056 0.2546; 0.2946 0.4055 0.2546; 0.1289 0.7378 0.1856; 0.6288 0.7378 0.1856"}}, "run_times": ["a crystal's r²SCAN+rVV10 relaxation in VASP, with steps from PET-MAD, 2 runs (12 atoms): 246 to 255 s each on 16 vCPUs (AMD EPYC).", "a search of the faces with the learned potential PET-MAD, 2 runs (120 atoms): 390 to 802 s each on 16 vCPUs (Intel Xeon).", "a film's r²SCAN+rVV10 relaxation in VASP, with steps from PET-MAD, 13 runs (120 atoms): 881 to 2,696 s each on 32 vCPUs (AMD EPYC, Intel Xeon).", "relaxations with the learned potential PET-MAD (120 atoms): 102 s on 8 vCPUs (AMD EPYC).", "a film's single points in VASP, in r²SCAN+rVV10, r²SCAN, PBEsol and the LDA, with Bader's charges by critic2 (120 atoms): 2,840 s on 32 vCPUs (AMD EPYC).", "a film's one-shot HSE06 single point in VASP, after one in r²SCAN+rVV10 (120 atoms): 4,185 s on 32 vCPUs (Intel Xeon).", "a crystal's single points in VASP, in r²SCAN+rVV10, r²SCAN, PBEsol and the LDA, with Bader's charges by critic2 (12 atoms): 261 s on 8 vCPUs (AMD EPYC).", "a crystal's one-shot HSE06 single point in VASP, after one in r²SCAN+rVV10, 3 runs (12 atoms): 203 to 313 s each on 8 vCPUs (AMD EPYC).", "a crystal's single points in VASP, in r²SCAN+rVV10, r²SCAN, PBEsol and the LDA, with Bader's charges by critic2, 2 runs (12 atoms): 192 to 322 s each on 16 vCPUs (AMD EPYC)."]}